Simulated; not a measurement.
{"formula": "CrFe5", "space_group": "Cmmm", "property": "optical response and colour of a metal", "method": {"name": "r²SCAN", "program": "dft", "known_error": "In our tests on 21 metals, its reflectance near 633 nm missed the measured one by 4 percentage points in the median, but by 19 to 28 in copper, TiN and AuAl₂, and in an earlier test by 38 in VN."}, "notes": ["The spectrum is that of independent particles, without local fields or spin–orbit coupling. The free electrons' damping isn't calculated, but taken as 0.1 eV. The transitions between bands are smeared by 0.1 eV, and their lifetimes, which would smooth peaks and dips, are left out.", "A reflectance is a flat surface's at normal incidence, and the colour is that of its mirror reflection in daylight. They and ε are means over polarisations. The film is free-standing and has that mean ε, and the sunlight is AM1.5G. The sphere is far smaller than the wavelength, and a value for a range is a mean over photon energy.", "These are the figures of the magnetic order that is given, and can change much with that order. The plasma energy and colour can be far off if the moments are false.", "The lowest plasmon is taken as the first energy at which ε₁ rises through zero with an ε₂ under 2, or under 5 if that zero is sharp. The strongest peak of energy loss can lie far higher. Over 8 eV ε₁ often grazes zero, so the plasmon can be many eV wide, and another zero could have counted. Its energy hasn't been tested against measurement.", "The remaining notes are on the crystal's structure and ground state.", "r²SCAN puts the magnetic metals Cr, Fe and Co too low in energy beside many of their compounds, so one that has been made can seem unstable, most of all where that element is among its competing phases.", "r²SCAN can give a metal moments that are too large, or that the real one lacks, and can choose the wrong order."], "caution": "The crystal's structure or ground state is in some doubt; see the notes after the results.", "structure": {"cell": {"a": 2.905, "b": 12.08, "c": 4.025}, "sites": [["Cr", "2a", 0, 0, 0], ["Fe", "2c", 0.5, 0, 0.5], ["Fe", "4i", 0, 0.3323, 0], ["Fe", "4j", 0, 0.1668, 0.5]], "relaxed_in": "r²SCAN", "starting_structure": "a calculated one from the Alexandria database"}, "values": {"unscreened_plasma_energy_of_free_electrons_eV": 4.01, "least_unscreened_plasma_energy_over_polarisations_eV": 3.47, "polarisation_of_plasmon_and_onset": "along c", "lowest_plasmon_eV": 15.86, "interband_onset_eV": null, "reflectance_percent": {"450 nm": 59, "550 nm": 59, "633 nm": 60, "650 nm": 60}, "permittivity_at_633_nm": {"ε1": 0.63, "ε2": 30}, "interband_ε2": {"0.5 eV": 58, "0.75 eV": 57, "1 eV": 49, "1.25 eV": 39, "1.5 eV": 34, "2 eV": 29, "3 eV": 18, "5 eV": 6.6}, "colour_CIELAB": {"L*": 81, "a*": 0, "b*": 0, "C*": 1}, "sunlight_absorbed_by_an_opaque_piece_percent": 38, "daylight_through_a_10_nm_film_percent": 15, "width_of_hyperbolic_range_eV": 0.0, "absorption_of_a_small_sphere_in_water_um2_per_um3": {"400 to 700 nm": 11, "700 to 1350 nm": 3.9}, "mean_interband_ε2_from_800_to_2500_nm": 47}, "ground_state": {"method": "r²SCAN", "program": "dft", "energy_above_hull_meV_per_atom": 68, "magnetic_order": "ferrimagnetic"}, "notes_on_the_results": {"notes": ["The free electrons' plasma energy is 4.01 eV (4.0 along a, 3.5 along b and 4.5 along c). The plasmon is given for light polarised along c, where the crystal conducts best. That polarisation's ε₁ first rises through zero at 1.32 eV, but with an ε₂ of 34 that is too damped to count as a plasmon. The lowest zero that is sharp, or has little loss, is the plasmon at 15.86 eV. By axis, the lowest plasmons are: 7.32 eV (a zero at 0.64 eV is too damped) along a, none under 8 eV (a zero at 0.45 eV is too damped) along b and none under 8 eV (a zero at 1.32 eV is too damped) along c.", "Up to 8 eV, the mean ε₂ of the transitions between bands has a local peak of 5.3 at 7.7 eV. For light polarised along c, the ε₂ of the transitions between bands is already over 1 at 0.3 eV, the lowest energy that is looked at, so no onset is given. A clear window, in which it stays under 1 just above the plasmon, is looked for only where the plasmon lies under 5 eV.", "At 633 nm, by axis, ε is −2.0 + 28i along a, 1.8 + 31i along b and 2.0 + 30i along c.", "The absorption of a small sphere of it in water has no strong, clear peak between 0.5 and 5 eV, but rises to 73 μm² per μm³ by 5 eV. The sphere's plasmon needs ε₁ near −3.5 and a small ε₂.", "From 0.46 eV to 1.39 eV, ε₁ is negative for one polarisation and positive for another, and that is the widest of several such stretches. But to count as hyperbolic it has to be larger in size than ε₂ in both, and no such range is 0.05 eV wide. Within that stretch it comes nearest at 0.61 eV, where ε is −2.8 + 62i along a, 23 + 60i along b and −25 + 67i along c.", "The remaining notes are on the crystal's structure and ground state.", "The crystal's relaxation moved far from the starting structure."]}, "run_times": {"this_property": ["r²SCAN single point with independent-particle optics (6 atoms, 1,296 k-points, 107 bands, k·p interpolation between the k-points, spin-polarised): 5.3 min on 4 vCPUs (Intel Xeon)."]}}